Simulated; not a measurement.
{"what": "The passage of one W atom through monolayer 1H-WSe₂ with no defect, at 6% biaxial tension.", "series": ["Metals through monolayer 1H-WSe₂ with no defect, at 6% biaxial tension (the metal changes)", "W through monolayer 1H-WSe₂ with no defect, under biaxial tension (the strain changes)"], "method": "Plane-wave PAW DFT in our DFT code, with a smooth cutoff about 450 eV, Gaussian smearing of 0.01 eV, a dipole correction and a search for lower electronic states at each minimum and top. Structures, and every value that names no other method, are from r²SCAN+rVV10 on Γ alone, at its own lattice constant. The values of HSE06+rVV10, rev-vdW-DF2, RPBE are single points at those structures, and not their own minima or saddles. HSE06's rVV10 has our DFT code's own fitted damping. RPBE has no dispersion. Each value under energies includes the change that r²SCAN+rVV10 gave on a Γ-centred 3×3 k-mesh. The periodic cell is neutral, with one guest, and the sheet free-standing, with no substrate, metal film or field. Energies are static, with no zero-point or thermal terms, and with collinear spin and no spin–orbit coupling.", "search": "The learned potential PET-MAD-S 1.6 proposed the structures: it dropped the atom on up to ten spots of each face (or of one, where they're alike) and put it at 16 random places in the sheet, all within 2.6 Å of the cell's middle, and relaxed 6 ways through, of which 1 had its minima relaxed in DFT. The minima and tops given here were then relaxed in r²SCAN+rVV10, with every atom free and the cell fixed, the tops by a climbing elastic band. The atom was also dropped on any of the usual sites that those lacked, and straight over the potential's best landing, in r²SCAN+rVV10 itself. The path is the lowest over all those hops, which may be joined through copies by symmetry. Hops that looked far lower than the highest weren't climbed. No path was tried on which the atom stays behind in place of one of the sheet's, so a lower route may exist.", "lab_check": "The barriers are unchecked, as we found no measured one for a metal's passage through a known opening. Against related measurements, mostly on supported sheets or bulk crystals, r²SCAN+rVV10 missed two of our marks. Taking a top under the free atom's energy plus 0.3 eV as passable, it gave 4 of 5 reported outcomes (3 of them inferred with DFT's help), but not the only one that was blocked, Au at bilayer silica. For K on graphene it gave a binding 46% (0.46 eV) stronger, and a height just over 7% lower, than those on graphite, against marks of 25% and 7%. It met our marks on 6 bond lengths in graphene's holes (1.2% off on average; 4 are EXAFS fits of N-doped carbon powders) and on adatoms' sites and magnetism (5 of 6 right, but not Co's site).", "known_errors": "The search can miss a lower path or minimum. A second one, with other random starts and twice the effort, moved 5 of 58 random cases' barriers by over 0.1 eV: one down by 0.4 eV (53%), and four up by 8 to 14%. Another learned potential led DFT to a barrier over 0.1 eV lower in 2 of 27 (by 4 to 5%), and to such a deeper minimum in 1 of 28 (by 7% of its binding). Cells about twice as large moved 10 barriers by 0.05 eV on average (1.5% of their mean, but 45% of the smallest), and their binding energies by up to 7%, though the cases that depend most on the k-mesh weren't among them. In 4 cases VASP, on the same structures, differed by up to 0.02 eV in the barrier (at most 8%) and up to 0.13 eV in the binding energy (29% of that one).", "definitions": "A minimum counts if the guest has pulled none of the sheet's atoms from its place, or else only where no other was found. A landing is the lowest such one that an atom dropped from that side relaxed into, which can lie within the sheet, or at which the proposed paths stopped at over 2.2 Å from the middle on that side, if the way from there has the same top. A barrier is the path's top over that landing, so it leaves out the energy to get away again afterwards. The binding energy is the free atom's and the empty sheet's, less that of the deepest minimum that counts, which needn't lie on the path. A height is over the sheet's middle plane, as that lies about the atom. The solid metal is bcc W.", "empty_sheet": {"cell": "W27Se54", "unstrained_lattice_constant_A": 3.299, "faces_are_alike": true, "widest_straight_channel_radius_to_the_nuclei_A": 2.02, "cell_moment_muB": {"r²SCAN+rVV10": 0.0, "HSE06+rVV10": 0.0, "rev-vdW-DF2": 0.0, "RPBE": 0.0}, "highest_filled_and_lowest_empty_level_from_the_upper_vacuum_eV": {"r²SCAN+rVV10": [-5.33, -4.56], "HSE06+rVV10": [-5.57, -4.47]}}, "free_atom_moment_muB": {"r²SCAN+rVV10": 6.0, "HSE06+rVV10": 6.0, "rev-vdW-DF2": 6.0, "RPBE": 6.0}, "outcome": "A trap lies on the path, out of which the atom has to climb about 3.0 eV in r²SCAN+rVV10, more than the barrier from above. In its deepest minimum the guest has opened a bond of the sheet, and pushed one W 1.6 Å from its site. That minimum still counts, as each atom keeps at least half of its bonds.", "energies": {"barrier_from_above_eV": {"r²SCAN+rVV10": 1.35, "HSE06+rVV10": 1.34, "rev-vdW-DF2": 1.24, "RPBE": 1.21}, "binding_energy_eV": {"r²SCAN+rVV10": 6.12, "HSE06+rVV10": 6.81, "rev-vdW-DF2": 6.31, "RPBE": 4.98}, "top_over_the_free_atom_eV": {"r²SCAN+rVV10": -3.03, "HSE06+rVV10": -3.06, "rev-vdW-DF2": -3.54, "RPBE": -2.26}, "top_over_the_deepest_minimum_eV": {"r²SCAN+rVV10": 3.09, "HSE06+rVV10": 3.76, "rev-vdW-DF2": 2.76, "RPBE": 2.72}, "deepest_minimum_over_the_solid_metal_eV": {"r²SCAN+rVV10": 2.24}, "top_over_the_solid_metal_eV": {"r²SCAN+rVV10": 5.33}}, "deepest_minimum": {"nearest_neighbours_A": {"Se": [2.55, 2.55, 2.62, 2.63, 2.73, 2.73], "W": [2.63, 2.65, 2.82]}, "guest_hirshfeld_moment_muB": 0.02, "guest_bader_charge_e": 0.97, "sheet_bonds_opened": ["Se–W from 2.58 to 4.17 Å", "Se–W from 2.58 to 4.17 Å"], "sheet_bonds_made": ["Se–W from 4.34 to 2.73 Å", "Se–W from 4.34 to 2.73 Å"], "largest_move_of_a_sheet_atom_A": 1.61, "cell_moment_muB": {"r²SCAN+rVV10": 0.0, "HSE06+rVV10": 0.0, "rev-vdW-DF2": 0.0, "RPBE": 0.0}, "highest_filled_and_lowest_empty_level_from_the_upper_vacuum_eV": {"r²SCAN+rVV10": [-5.05, -4.58], "HSE06+rVV10": [-5.38, -4.5]}}, "top_of_the_path": {"nearest_neighbours_A": {"W": [2.28, 3.13, 3.13], "Se": [2.45, 2.45, 2.68, 2.98]}, "guest_hirshfeld_moment_muB": 0.0, "guest_bader_charge_e": 0.76, "sheet_bonds_opened": ["Se–W from 2.58 to 3.79 Å", "Se–W from 2.58 to 3.09 Å", "Se–W from 2.58 to 3.79 Å"], "largest_move_of_a_sheet_atom_A": 0.96, "cell_moment_muB": {"r²SCAN+rVV10": 0.0, "HSE06+rVV10": 0.0, "rev-vdW-DF2": 0.0, "RPBE": 0.0}, "highest_filled_and_lowest_empty_level_from_the_upper_vacuum_eV": {"r²SCAN+rVV10": [-5.1, -4.68], "HSE06+rVV10": [-5.41, -4.56]}, "energy_of_bending_the_sheet_alone_eV": 5.58}, "structures": {"about": "Cartesian positions in Å, from r²SCAN+rVV10, of the guest and of 24 of the sheet's atoms about its way.", "cell": [[15.737, 9.086, 0.0], [-15.737, 9.086, 0.0], [0.0, 0.0, 17.0]], "empty": ["W 3.50 2.02 0.00", "W 0.00 2.02 0.00", "Se 1.75 1.01 1.60", "Se 1.75 1.01 -1.60", "Se 0.00 4.04 1.60", "Se 0.00 4.04 -1.60", "W -3.50 -4.04 0.00", "Se -1.75 -5.05 1.60", "Se -1.75 -5.05 -1.60", "W 0.00 -4.04 0.00", "W -1.75 -1.01 0.00", "Se 0.00 -2.02 1.60", "Se 0.00 -2.02 -1.60", "W 1.75 -1.01 0.00", "Se 3.50 -2.02 1.60", "Se 3.50 -2.02 -1.60", "W -5.25 -1.01 0.00", "Se -3.50 -2.02 1.60", "Se -3.50 -2.02 -1.60", "Se -5.25 1.01 1.60", "Se -5.25 1.01 -1.60", "W -3.50 2.02 0.00", "Se -1.75 1.01 1.60", "Se -1.75 1.01 -1.60"], "deepest_minimum": ["W -0.32 -0.19 0.00", "W 3.45 1.96 0.00", "W -0.02 2.43 0.00", "Se 1.63 0.92 1.55", "Se 1.63 0.92 -1.55", "Se 0.01 4.28 1.68", "Se 0.01 4.28 -1.68", "W -3.58 -4.15 0.00", "Se -1.73 -5.03 1.59", "Se -1.73 -5.03 -1.59", "W 0.12 -4.15 0.00", "W -3.14 -0.19 0.01", "Se 0.21 -2.11 1.60", "Se 0.20 -2.11 -1.59", "W 2.09 -1.29 0.00", "Se 3.72 -2.18 1.68", "Se 3.72 -2.18 -1.68", "W -5.55 -1.29 0.00", "Se -3.67 -2.11 1.60", "Se -3.66 -2.11 -1.59", "Se -5.09 0.91 1.56", "Se -5.09 0.91 -1.55", "W -3.44 2.43 0.00", "Se -1.73 1.29 1.65", "Se -1.73 1.29 -1.64"], "top_of_the_path": ["W -1.01 -0.58 1.21", "W 3.42 1.98 0.09", "W -0.13 2.21 0.10", "Se 1.55 0.89 1.68", "Se 1.64 0.95 -1.44", "Se -0.02 4.21 1.65", "Se 0.00 4.14 -1.59", "W -3.49 -4.09 0.00", "Se -1.73 -5.08 1.58", "Se -1.73 -5.10 -1.61", "W 0.10 -4.22 -0.01", "W -1.63 -0.94 -0.95", "Se 0.42 -2.47 1.84", "Se 0.30 -2.26 -1.72", "W 1.85 -1.21 0.10", "Se 3.64 -2.12 1.65", "Se 3.58 -2.07 -1.59", "W -5.29 -0.98 0.00", "Se -3.32 -1.91 1.45", "Se -3.70 -2.14 -1.70", "Se -5.27 1.05 1.58", "Se -5.28 1.05 -1.61", "W -3.61 2.20 -0.01", "Se -1.93 1.60 1.84", "Se -1.80 1.39 -1.72"]}, "run_times": ["relaxation with r²SCAN+rVV10 in our DFT code (3 atoms): 8 s on 8 vCPUs (AMD EPYC).", "starting structures, relaxed by the learned potential PET-MAD-S 1.6 (81 atoms): 40 s on 4 vCPUs (AMD EPYC).", "r²SCAN+rVV10 relaxations in our DFT code, with searches for lower electronic states, 12 runs (81 to 82 atoms): 154 to 1,780 s each on 16 vCPUs (AMD EPYC, Intel Xeon).", "a search for resting places and paths, by the learned potential PET-MAD-S 1.6 (82 atoms): 505 s on 8 vCPUs (AMD EPYC).", "r²SCAN+rVV10 climbing elastic band in our DFT code, with a search for lower electronic states at its top (82 atoms): 2,503 s on 16 vCPUs (AMD EPYC).", "single points in our DFT code, with searches for lower electronic states, by r²SCAN+rVV10, rev-vdW-DF2, RPBE, 5 runs (1 to 82 atoms): 36 to 1,306 s each on 16 vCPUs (AMD EPYC, Intel Xeon).", "HSE06+rVV10 single point in our DFT code, started from r²SCAN+rVV10's, with searches for lower electronic states, 3 runs (82 atoms): 5,257 to 8,504 s each on 16 vCPUs (AMD EPYC, Intel Xeon).", "single points in our DFT code, with searches for lower electronic states, by r²SCAN+rVV10 (81 atoms): 281 s on 16 vCPUs (AMD EPYC).", "HSE06+rVV10 single point in our DFT code, started from r²SCAN+rVV10's, with searches for lower electronic states, 2 runs (1 to 81 atoms): 16 to 50 s each on one H200.", "r²SCAN+rVV10 relaxation of the solid metal in our DFT code (1 atoms): 9 s on 8 vCPUs (AMD EPYC)."]}